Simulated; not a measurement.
{"formula": "CaCrO3", "space_group": "Pnma", "property": "infrared spectrum", "method": {"name": "r²SCAN+U (U = 1 eV on Cr), from the harmonic vibrations at Γ and the Born charges, with those charges from Berry phases, and with the electronic permittivity in PBEsol+U (U = 2.8 eV on Cr)", "program": "dft", "known_error": "In our tests of r²SCAN on 200 measured infrared and Raman lines of 41 crystals, half of the frequencies were within 1.6% and nine in ten within 7%, soft ones worst, but no intensity was compared with a measurement; none of those tests was on a magnet."}, "notes": ["By symmetry, the optical modes are 7Ag + 5B1g + 7B2g + 5B3g, seen in Raman spectra alone; 9B1u + 7B2u + 9B3u, seen in infrared spectra alone; and 8Au, seen in neither.", "Only a few kinds of bond are examined in naming a mode's motion, so it may also stretch others.", "The lines are at their harmonic, transverse frequencies. Stability away from Γ wasn't calculated. Intensities are areas, averaged over directions and for a mole of the formula as it's written. A relative one has the largest as 100, and is null where symmetry forbids the line. Brackets give the direction of the field that is absorbed. Only the main shares of the kinetic energy are given.", "The remaining notes are on the crystal's structure and ground state.", "r²SCAN+U can choose the wrong magnetic order, or give one to a crystal that really has none."], "caution": "Some of these results are doubtful; see the notes after them.", "values": {"infrared_active_lines": 25, "strongest_line_cm-1": 235, "its_intensity_km_per_mol": 2913, "total_intensity_km_per_mol": 9353, "highest_polar_longitudinal_frequency_cm-1": 676, "lines": [{"frequency_cm-1": 54, "symmetry": "Au", "relative_intensity": null, "raman_active": false, "kinetic_energy": "Cr 81%"}, {"frequency_cm-1": 152, "symmetry": "Au", "relative_intensity": null, "raman_active": false, "kinetic_energy": "Ca 52%, Cr 27%, O 21%"}, {"frequency_cm-1": 158, "symmetry": "Ag", "relative_intensity": null, "raman_active": true, "kinetic_energy": "Ca 76%, O 24%"}, {"frequency_cm-1": 165, "symmetry": "B1u (∥ c)", "relative_intensity": 0, "raman_active": false, "kinetic_energy": "Ca 77%, Cr 17%"}, {"frequency_cm-1": 168, "symmetry": "B3u (∥ a)", "relative_intensity": 4, "raman_active": false, "kinetic_energy": "Ca 74%, Cr 18%"}, {"frequency_cm-1": 168, "symmetry": "B2u (∥ b)", "relative_intensity": 3, "raman_active": false, "kinetic_energy": "Cr 74%, O 26%"}, {"frequency_cm-1": 177, "symmetry": "Ag", "relative_intensity": null, "raman_active": true, "kinetic_energy": "O 71%, Ca 29%"}, {"frequency_cm-1": 179, "symmetry": "B2g", "relative_intensity": null, "raman_active": true, "kinetic_energy": "O 83%, Ca 17%"}, {"frequency_cm-1": 187, "symmetry": "Au", "relative_intensity": null, "raman_active": false, "kinetic_energy": "Cr 53%, Ca 36%"}, {"frequency_cm-1": 189, "symmetry": "B2g", "relative_intensity": null, "raman_active": true, "kinetic_energy": "Ca 81%, O 19%"}, {"frequency_cm-1": 200, "symmetry": "B1g", "relative_intensity": null, "raman_active": true, "kinetic_energy": "O 73%, Ca 27%"}, {"frequency_cm-1": 211, "symmetry": "B2u (∥ b)", "relative_intensity": 0, "raman_active": false, "kinetic_energy": "Ca 61%, Cr 28%"}, {"frequency_cm-1": 222, "symmetry": "B3g", "relative_intensity": null, "raman_active": true, "kinetic_energy": "Ca 97%"}, {"frequency_cm-1": 231, "symmetry": "B3u (∥ a)", "relative_intensity": 2, "raman_active": false, "kinetic_energy": "Ca 68%, Cr 21%"}, {"frequency_cm-1": 235, "symmetry": "B2u (∥ b)", "relative_intensity": 100, "raman_active": false, "kinetic_energy": "O 55%, Cr 41%", "motion": "stretches Cr–O"}, {"frequency_cm-1": 237, "symmetry": "B2g", "relative_intensity": null, "raman_active": true, "kinetic_energy": "Ca 97%"}, {"frequency_cm-1": 239, "symmetry": "B1u (∥ c)", "relative_intensity": 3, "raman_active": false, "kinetic_energy": "Ca 59%, Cr 22%, O 19%"}, {"frequency_cm-1": 248, "symmetry": "B1g", "relative_intensity": null, "raman_active": true, "kinetic_energy": "Ca 63%, O 37%"}, {"frequency_cm-1": 254, "symmetry": "Ag", "relative_intensity": null, "raman_active": true, "kinetic_energy": "Ca 74%, O 26%"}, {"frequency_cm-1": 289, "symmetry": "Ag", "relative_intensity": null, "raman_active": true, "kinetic_energy": "O 85%"}, {"frequency_cm-1": 289, "symmetry": "Au", "relative_intensity": null, "raman_active": false, "kinetic_energy": "O 67%, Cr 33%"}, {"frequency_cm-1": 292, "symmetry": "B3u (∥ a)", "relative_intensity": 6, "raman_active": false, "kinetic_energy": "O 72%, Cr 28%"}, {"frequency_cm-1": 293, "symmetry": "B1u (∥ c)", "relative_intensity": 38, "raman_active": false, "kinetic_energy": "O 55%, Cr 33%"}, {"frequency_cm-1": 295, "symmetry": "B3u (∥ a)", "relative_intensity": 20, "raman_active": false, "kinetic_energy": "O 57%, Cr 42%"}, {"frequency_cm-1": 322, "symmetry": "B1u (∥ c)", "relative_intensity": 28, "raman_active": false, "kinetic_energy": "O 66%, Cr 27%"}, {"frequency_cm-1": 342, "symmetry": "Ag", "relative_intensity": null, "raman_active": true, "kinetic_energy": "O 94%"}, {"frequency_cm-1": 345, "symmetry": "B3u (∥ a)", "relative_intensity": 27, "raman_active": false, "kinetic_energy": "O 67%, Cr 29%", "motion": "stretches Cr–O"}, {"frequency_cm-1": 348, "symmetry": "B2u (∥ b)", "relative_intensity": 1, "raman_active": false, "kinetic_energy": "O 65%, Cr 28%", "motion": "stretches Cr–O"}, {"frequency_cm-1": 354, "symmetry": "B1u (∥ c)", "relative_intensity": 2, "raman_active": false, "kinetic_energy": "O 84%"}, {"frequency_cm-1": 357, "symmetry": "Au", "relative_intensity": null, "raman_active": false, "kinetic_energy": "O 69%, Cr 28%"}, {"frequency_cm-1": 358, "symmetry": "B3g", "relative_intensity": null, "raman_active": true, "kinetic_energy": "O 97%"}, {"frequency_cm-1": 360, "symmetry": "B2g", "relative_intensity": null, "raman_active": true, "kinetic_energy": "O 97%"}, {"frequency_cm-1": 368, "symmetry": "B1g", "relative_intensity": null, "raman_active": true, "kinetic_energy": "O 93%"}, {"frequency_cm-1": 372, "symmetry": "B3u (∥ a)", "relative_intensity": 8, "raman_active": false, "kinetic_energy": "O 56%, Cr 25%, Ca 19%"}, {"frequency_cm-1": 409, "symmetry": "Au", "relative_intensity": null, "raman_active": false, "kinetic_energy": "Cr 71%, O 26%"}, {"frequency_cm-1": 411, "symmetry": "B2u (∥ b)", "relative_intensity": 4, "raman_active": false, "kinetic_energy": "Cr 89%", "motion": "stretches Cr–O"}, {"frequency_cm-1": 415, "symmetry": "B1u (∥ c)", "relative_intensity": 7, "raman_active": false, "kinetic_energy": "O 82%, Cr 17%"}, {"frequency_cm-1": 428, "symmetry": "B1u (∥ c)", "relative_intensity": 3, "raman_active": false, "kinetic_energy": "Cr 91%", "motion": "stretches Cr–O"}, {"frequency_cm-1": 455, "symmetry": "B3g", "relative_intensity": null, "raman_active": true, "kinetic_energy": "O 100%"}, {"frequency_cm-1": 480, "symmetry": "B1u (∥ c)", "relative_intensity": 0, "raman_active": false, "kinetic_energy": "O 55%, Cr 39%"}, {"frequency_cm-1": 481, "symmetry": "B2g", "relative_intensity": null, "raman_active": true, "kinetic_energy": "O 98%"}, {"frequency_cm-1": 485, "symmetry": "B3u (∥ a)", "relative_intensity": 3, "raman_active": false, "kinetic_energy": "Cr 54%, O 40%"}, {"frequency_cm-1": 491, "symmetry": "B2g", "relative_intensity": null, "raman_active": true, "kinetic_energy": "O 100%"}, {"frequency_cm-1": 492, "symmetry": "Ag", "relative_intensity": null, "raman_active": true, "kinetic_energy": "O 100%"}, {"frequency_cm-1": 498, "symmetry": "B2u (∥ b)", "relative_intensity": 0, "raman_active": false, "kinetic_energy": "O 98%", "motion": "stretches Cr–O"}, {"frequency_cm-1": 504, "symmetry": "Au", "relative_intensity": null, "raman_active": false, "kinetic_energy": "O 99%", "motion": "stretches Cr–O"}, {"frequency_cm-1": 533, "symmetry": "Au", "relative_intensity": null, "raman_active": false, "kinetic_energy": "O 92%", "motion": "stretches Cr–O"}, {"frequency_cm-1": 538, "symmetry": "B3u (∥ a)", "relative_intensity": 13, "raman_active": false, "kinetic_energy": "O 86%", "motion": "stretches Cr–O"}, {"frequency_cm-1": 549, "symmetry": "B3g", "relative_intensity": null, "raman_active": true, "kinetic_energy": "O 100%", "motion": "stretches Cr–O"}, {"frequency_cm-1": 559, "symmetry": "B3u (∥ a)", "relative_intensity": 5, "raman_active": false, "kinetic_energy": "O 67%, Cr 33%"}, {"frequency_cm-1": 564, "symmetry": "B2u (∥ b)", "relative_intensity": 26, "raman_active": false, "kinetic_energy": "O 100%", "motion": "stretches Cr–O"}, {"frequency_cm-1": 574, "symmetry": "B1u (∥ c)", "relative_intensity": 18, "raman_active": false, "kinetic_energy": "O 90%", "motion": "stretches Cr–O"}, {"frequency_cm-1": 584, "symmetry": "B1g", "relative_intensity": null, "raman_active": true, "kinetic_energy": "O 99%", "motion": "stretches Cr–O"}, {"frequency_cm-1": 599, "symmetry": "Ag", "relative_intensity": null, "raman_active": true, "kinetic_energy": "O 100%", "motion": "stretches Cr–O"}, {"frequency_cm-1": 716, "symmetry": "B1g", "relative_intensity": null, "raman_active": true, "kinetic_energy": "O 99%", "motion": "stretches Cr–O"}, {"frequency_cm-1": 721, "symmetry": "B2g", "relative_intensity": null, "raman_active": true, "kinetic_energy": "O 100%", "motion": "stretches Cr–O"}, {"frequency_cm-1": 791, "symmetry": "B3g", "relative_intensity": null, "raman_active": true, "kinetic_energy": "O 100%", "motion": "stretches Cr–O"}]}, "structure": {"cell": {"a": 5.376, "b": 7.401, "c": 5.272}, "sites": [["Ca", "4c", 0.0398, 0.25, 0.4931], ["Cr", "4a", 0, 0, 0], ["O", "4c", 0.4861, 0.25, 0.5682], ["O", "8d", 0.2065, 0.536, 0.7178]], "relaxed_in": "r²SCAN+U (U = 1 eV on Cr)", "starting_structure": "a calculated one from the Materials Project"}, "ground_state": {"method": "r²SCAN+U", "program": "dft", "energy_above_hull_meV_per_atom": 46, "magnetic_order": "antiferromagnetic"}, "notes_on_the_results": {"notes": ["HSE06 gave no electronic permittivity. The response to a field didn't converge with the k-points of our usual mesh, and no finer one was run. So PBEsol stood in for HSE06, with a U of 2.8 eV on Cr. In our tests PBEsol+U's value was 8 to 34% above HSE06's in seven magnets, and 81% in one with a narrow gap, so it doesn't compare well with another crystal's in HSE06.", "The Born charges, as means over directions and each element's atoms, are 2.44 for Ca, 6.49 for Cr and −2.98 for O. A line's dipole needn't follow from the mean Born charges, since their principal values run from 5.14 to 7.68 for Cr and from −5.98 to −1.61 for O.", "The remaining notes are on the crystal's structure and ground state.", "In our tests on oxides of tetravalent or pentavalent Cr, so narrow a gap in r²SCAN with a U was typically a quarter of HSE06's. So it may be several times too narrow, though the only one that we could set against measurement was too wide."]}, "run_times": {"this_property": ["r²SCAN+U finite-difference Γ-point phonons with their ground state (20 atoms, 96 k-points, spin-polarised): 22 min on 16 vCPUs (AMD EPYC).", "r²SCAN+U single point with Berry-phase polarisation, 18 runs (20 atoms, 245 k-points, spin-polarised): 90 s to 4.2 min each on 16 vCPUs (AMD EPYC), summing to 62 min.", "HSE06 single point (20 atoms, 36 k-points, spin-polarised): 5.2 min on 16 vCPUs (AMD EPYC).", "HSE06 DFPT permittivity and Born charges with their ground state (20 atoms, 36 k-points, spin-polarised): 33 min on 32 vCPUs (AMD EPYC).", "PBEsol+U single point, 4 runs (20 atoms, spin-polarised): from 11 s (24 k-points, light settings) to 21 s (54 k-points) on 4 vCPUs (AMD EPYC), summing to 61 s.", "PBEsol+U single point (20 atoms, 200 k-points, spin-polarised): 18 s on 16 vCPUs (AMD EPYC).", "PBEsol+U search for the lowest filling of the orbitals, 2 runs (20 atoms, 18 k-points, spin-polarised, light settings): 10 to 93 s each on 4 vCPUs (AMD EPYC).", "PBEsol+U single point with band energies, 2 runs (20 atoms, 200 k-points, spin-polarised): 25 s (bands at 93 k-points) and 27 s (bands at 181 k-points) on 16 vCPUs (AMD EPYC).", "PBEsol+U DFPT permittivity and Born charges with their ground state (20 atoms, 200 k-points, 800-point k-mesh for the field's response in a reduced basis, spin-polarised): 8.9 min on 32 vCPUs (AMD EPYC).", "Together these used 47 vCPU-hours."]}}